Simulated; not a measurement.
{"material": "Al₃Sc(111) on TaN-ended Ta₂N(10−11) (ε-Fe₂N structure)", "family": "metal films on ceramics with which they would react", "design": {"metal": "Al3Sc(111)", "substrate": "Ta2N(10-11):TaN"}, "interface": "Al₃Sc(111) on TaN-ended Ta₂N(10−11) (ε-Fe₂N structure)", "metal_structure": "L1₂", "model": "A clean film on a clean face, at 0 K. It is strained to a common cell with at least six of its atoms to a layer, and never to a smaller one or a multiple of that, even where the two lattices match, so it usually meets the face at many different sites. The work of adhesion is the work to part them, or twice the metal's surface energy if that is less. The contact angle follows from it by the Young–Dupré equation.", "method": "r²SCAN+rVV10 with PAW at 450 eV, in the DFT code. The learned potential PET-MAD searched for the face's reconstruction and the film's placing, and DFT relaxed the lowest that it found, with the ceramic's lower half held and the film's outer layers rigid. There is no dipole correction. Each material's crystal and surface energy, and an insulator's band edges, were calculated once beforehand, and aren't among this design's timed runs.", "check_against_measurements": {"summary": "This method failed its check. On 45 pairs that would react, changes in the work of adhesion were 1.3 J/m² from those of liquid drops, mostly read at second hand, where 0.45 was allowed and predicting none gives 0.94. Under half of the large changes had the right sign. The drops' works were divided by 0.78, for temperature. A real drop lies on the products of its reaction, while this film lies on the unreacted crystal. The angle was not scored, and the height and any barrier are unchecked.", "properties": {}}, "warnings": ["This face's ending names its highest atoms, or an ionic crystal's highest cation, which needn't make up its whole outer plane.", "The film is perfectly ordered, and none of its elements is let gather at a face. Its contact angle is only formal."], "caution": "Some of these results are doubtful; see the notes after them.", "work_of_adhesion_J_per_m2": 2.51, "work_to_part_J_per_m2": 2.51, "work_to_part_before_sides_relax_J_per_m2": 3.81, "work_to_part_by_PET_MAD_J_per_m2": 2.18, "given_back_as_sides_relax_J_per_m2": {"film": 0.88, "ceramic": 0.42}, "contact_angle_degrees": 48, "metal_surface_energy_J_per_m2": 1.5, "ceramic_surface_energy_mean_of_both_faces_J_per_m2": 3.28, "first_layer_above_highest_ceramic_atom_angstrom": 1.6, "first_layer_to_nearest_ceramic_atom": {"Al–Ta": {"least_angstrom": 2.6, "mean_angstrom": 2.78, "film_atoms": 15, "film_atoms_near_the_least": 13, "near_means_within_angstrom": 0.35}, "Al–N": {"least_angstrom": 2.01, "mean_angstrom": 2.85, "film_atoms": 15, "film_atoms_near_the_least": 5, "near_means_within_angstrom": 0.35}, "Sc–Ta": {"least_angstrom": 2.92, "mean_angstrom": 3.07, "film_atoms": 5, "film_atoms_near_the_least": 5, "near_means_within_angstrom": 0.35}, "Sc–N": {"least_angstrom": 2.17, "mean_angstrom": 2.61, "film_atoms": 5, "film_atoms_near_the_least": 3, "near_means_within_angstrom": 0.35}}, "in_the_top_angstrom_of_a_cell_of_the_bare_face": "2 N and 2 Ta", "area_angstrom2": 141.8, "film_principal_strains": [0.0428, -0.0563], "angle_as_laid_between_film_shortest_in_plane_bond_and_face_shortest_repeat_degrees": 13.0, "k_mesh": [3, 2, 1], "crystals": ["Ta₂N is indexed in P-31m, with a = 5.279 Å, c = 4.921 Å, as DFT relaxed it. It started from the Materials Project's entry mp-1079438, which PET-MAD relaxed first.", "Al₃Sc is indexed in Pm-3m, with a = 4.079 Å, as DFT relaxed it. It started from the Materials Project's entry mp-2121, which PET-MAD relaxed first."], "structure_relaxed_by_PET_MAD": {"cell_angstrom": [[-9.147, -4.913, 0.0], [10.572, -9.826, 0.0], [0.0, 0.0, 29.39]], "elements": ["Ta", "Ta", "Ta", "Ta", "Ta", "Ta", "Ta", "Ta", "Ta", "Ta", "Ta", "Ta", "N", "N", "N", "N", "Ta", "Ta", "Ta", "Ta", "N", "N", "N", "N", "Ta", "Ta", "Ta", "Ta", "N", "N", "N", "N", "Ta", "Ta", "Ta", "Ta", "Ta", "Ta", "Ta", "Ta", "Ta", "Ta", "Ta", "Ta", "Ta", "Ta", "Ta", "Ta", "N", "N", "N", "N", "Ta", "Ta", "Ta", "Ta", "N", "N", "N", "N", "Ta", "Ta", "Ta", "Ta", "N", "N", "N", "N", "Ta", "Ta", "Ta", "Ta", "Ta", "Ta", "Ta", "Ta", "Ta", "Ta", "Ta", "Ta", "Ta", "Ta", "Ta", "Ta", "N", "N", "N", "N", "Ta", "Ta", "Ta", "Ta", "N", "N", "N", "N", "Ta", "Ta", "Ta", "Ta", "N", "N", "N", "N", "Ta", "Ta", "Ta", "Ta", "Al", "Al", "Al", "Al", "Al", "Al", "Al", "Al", "Al", "Al", "Al", "Al", "Al", "Al", "Al", "Sc", "Sc", "Sc", "Sc", "Sc", "Al", "Al", "Al", "Al", "Al", "Al", "Al", "Al", "Al", "Al", "Al", "Al", "Al", "Al", "Al", "Sc", "Sc", "Sc", "Sc", "Sc", "Al", "Al", "Al", "Al", "Al", "Al", "Al", "Al", "Al", "Al", "Al", "Al", "Al", "Al", "Al", "Sc", "Sc", "Sc", "Sc", "Sc", "Al", "Al", "Al", "Al", "Al", "Al", "Al", "Al", "Al", "Al", "Al", "Al", "Al", "Al", "Al", "Sc", "Sc", "Sc", "Sc", "Sc"], "positions_angstrom": [[3.146, -8.196, 5.5], [-4.07, -8.196, 5.5], [-2.14, -3.283, 5.5], [1.216, -13.109, 5.5], [0.526, -7.703, 5.998], [2.456, -2.789, 5.998], [-4.76, -2.789, 5.998], [7.742, -7.703, 5.998], [-1.783, -5.879, 6.497], [0.148, -0.966, 6.497], [3.503, -10.792, 6.497], [5.434, -5.879, 6.497], [0.276, -5.761, 6.634], [-6.941, -5.761, 6.634], [5.561, -10.674, 6.634], [-1.655, -10.674, 6.634], [2.37, -5.699, 6.986], [-4.847, -5.699, 6.986], [7.656, -10.612, 6.986], [0.439, -10.612, 6.986], [3.866, -7.167, 7.172], [-3.35, -7.167, 7.172], [-1.419, -2.254, 7.172], [1.936, -12.08, 7.172], [-1.898, -8.73, 7.468], [0.033, -3.817, 7.468], [3.388, -13.643, 7.468], [5.318, -8.73, 7.468], [0.245, -8.614, 7.834], [2.176, -3.701, 7.834], [-5.041, -3.701, 7.834], [7.462, -8.614, 7.834], [2.393, -8.503, 8.128], [-4.824, -8.503, 8.128], [-2.893, -3.59, 8.128], [0.462, -13.416, 8.128], [0.053, -6.654, 8.697], [-7.164, -6.654, 8.697], [5.338, -11.567, 8.697], [-1.878, -11.567, 8.697], [4.318, -6.433, 9.16], [-2.898, -6.433, 9.16], [-0.967, -1.52, 9.16], [2.388, -11.346, 9.16], [0.046, -9.472, 9.782], [1.977, -4.559, 9.782], [-5.24, -4.559, 9.782], [7.263, -9.472, 9.782], [2.184, -9.366, 10.05], [4.115, -4.453, 10.05], [-3.102, -4.453, 10.05], [9.401, -9.366, 10.05], [-2.894, -9.262, 10.326], [-0.944, -4.34, 10.334], [2.398, -14.168, 10.343], [4.31, -9.261, 10.338], [0.533, -5.843, 10.658], [-6.696, -5.865, 10.63], [5.796, -10.785, 10.605], [-1.411, -10.773, 10.641], [1.981, -7.393, 10.959], [-5.234, -7.405, 10.942], [-3.307, -2.487, 10.927], [0.052, -12.305, 10.951], [4.111, -7.303, 11.194], [-3.088, -7.316, 11.166], [-1.15, -2.398, 11.153], [2.18, -12.209, 11.199], [-0.952, -7.152, 11.448], [0.988, -2.262, 11.504], [4.301, -12.08, 11.468], [6.239, -7.182, 11.418], [3.903, -5.326, 12.04], [-3.29, -5.348, 11.959], [9.233, -10.27, 11.962], [1.971, -10.227, 12.052], [1.007, -5.068, 12.634], [-6.236, -5.078, 12.562], [6.233, -9.998, 12.515], [-0.994, -9.968, 12.591], [3.866, -8.182, 13.227], [-3.258, -8.169, 13.174], [-1.352, -3.28, 13.146], [1.994, -13.107, 13.231], [-1.129, -8.015, 13.408], [0.812, -3.105, 13.538], [4.151, -12.964, 13.501], [6.054, -8.067, 13.397], [0.956, -7.945, 13.822], [2.982, -3.079, 13.819], [-4.279, -3.062, 13.66], [8.207, -8.041, 13.694], [2.417, -9.472, 14.087], [4.475, -4.567, 14.063], [-2.805, -4.581, 13.865], [9.672, -9.536, 13.884], [-1.329, -6.081, 14.249], [0.619, -1.096, 14.299], [3.94, -10.948, 14.228], [5.857, -6.092, 14.14], [0.8, -5.924, 14.596], [-6.335, -6.006, 14.444], [6.047, -10.921, 14.444], [-1.16, -10.994, 14.404], [2.931, -5.809, 14.946], [-4.223, -5.938, 14.651], [8.148, -10.795, 14.655], [0.899, -10.868, 14.698], [-0.488, -8.832, 16.564], [-6.369, -8.68, 16.821], [1.573, -13.849, 16.447], [-3.349, -13.9, 15.197], [-1.208, -18.523, 15.822], [-11.206, -11.224, 16.811], [2.885, -16.222, 16.962], [0.667, -11.458, 17.217], [-4.341, -11.801, 16.778], [-2.988, -16.383, 16.502], [-8.368, -11.502, 16.528], [-4.939, -6.38, 17.112], [-5.902, -16.496, 16.766], [-1.737, -11.088, 16.295], [0.229, -16.339, 16.895], [-3.648, -8.861, 16.448], [-8.799, -8.845, 15.572], [-1.243, -13.835, 17.028], [-6.503, -13.746, 16.331], [4.253, -13.986, 15.571], [-3.742, -10.5, 19.116], [-9.55, -10.549, 19.023], [-1.391, -15.503, 19.222], [2.078, -10.506, 19.183], [4.348, -15.413, 19.192], [-5.014, -8.122, 19.133], [-0.24, -18.008, 18.998], [-2.655, -12.979, 19.21], [-8.356, -13.032, 18.974], [3.132, -13.043, 18.996], [-2.104, -8.118, 19.038], [-7.959, -8.178, 19.06], [0.256, -13.059, 19.272], [-5.487, -13.063, 19.126], [-3.151, -17.993, 18.98], [-6.639, -10.62, 18.907], [-3.288, -5.669, 19.29], [-4.219, -15.476, 19.097], [-0.901, -10.559, 19.221], [1.452, -15.48, 19.293], [-3.501, -7.312, 21.534], [1.297, -17.138, 21.534], [-1.102, -12.225, 21.534], [-6.875, -12.225, 21.534], [-4.476, -17.138, 21.534], [-2.302, -9.768, 21.534], [-8.075, -9.768, 21.534], [0.098, -14.681, 21.534], [-5.676, -14.681, 21.534], [5.871, -14.681, 21.534], [-5.188, -9.768, 21.534], [-10.962, -9.768, 21.534], [-2.789, -14.681, 21.534], [0.585, -9.768, 21.534], [2.984, -14.681, 21.534], [-9.762, -12.225, 21.534], [-6.388, -7.312, 21.534], [1.785, -12.225, 21.534], [-3.989, -12.225, 21.534], [-1.589, -17.138, 21.534], [-0.777, -8.949, 23.89], [-6.55, -8.949, 23.89], [1.622, -13.862, 23.89], [-4.151, -13.862, 23.89], [-1.752, -18.776, 23.89], [-11.124, -11.406, 23.89], [2.822, -16.319, 23.89], [0.423, -11.406, 23.89], [-5.351, -11.406, 23.89], [-2.952, -16.319, 23.89], [-8.237, -11.406, 23.89], [-4.863, -6.493, 23.89], [-5.838, -16.319, 23.89], [-2.464, -11.406, 23.89], [-0.065, -16.319, 23.89], [-3.664, -8.949, 23.89], [-9.437, -8.949, 23.89], [-1.264, -13.862, 23.89], [-7.038, -13.862, 23.89], [4.509, -13.862, 23.89]]}, "structure_relaxed_by_DFT": {"cell_angstrom": [[-9.147, -4.913, 0.0], [10.572, -9.826, 0.0], [0.0, 0.0, 29.39]], "elements": ["Ta", "Ta", "Ta", "Ta", "Ta", "Ta", "Ta", "Ta", "Ta", "Ta", "Ta", "Ta", "N", "N", "N", "N", "Ta", "Ta", "Ta", "Ta", "N", "N", "N", "N", "Ta", "Ta", "Ta", "Ta", "N", "N", "N", "N", "Ta", "Ta", "Ta", "Ta", "Ta", "Ta", "Ta", "Ta", "Ta", "Ta", "Ta", "Ta", "Ta", "Ta", "Ta", "Ta", "N", "N", "N", "N", "Ta", "Ta", "Ta", "Ta", "N", "N", "N", "N", "Ta", "Ta", "Ta", "Ta", "N", "N", "N", "N", "Ta", "Ta", "Ta", "Ta", "Ta", "Ta", "Ta", "Ta", "Ta", "Ta", "Ta", "Ta", "Ta", "Ta", "Ta", "Ta", "N", "N", "N", "N", "Ta", "Ta", "Ta", "Ta", "N", "N", "N", "N", "Ta", "Ta", "Ta", "Ta", "N", "N", "N", "N", "Ta", "Ta", "Ta", "Ta", "Al", "Al", "Al", "Al", "Al", "Al", "Al", "Al", "Al", "Al", "Al", "Al", "Al", "Al", "Al", "Sc", "Sc", "Sc", "Sc", "Sc", "Al", "Al", "Al", "Al", "Al", "Al", "Al", "Al", "Al", "Al", "Al", "Al", "Al", "Al", "Al", "Sc", "Sc", "Sc", "Sc", "Sc", "Al", "Al", "Al", "Al", "Al", "Al", "Al", "Al", "Al", "Al", "Al", "Al", "Al", "Al", "Al", "Sc", "Sc", "Sc", "Sc", "Sc", "Al", "Al", "Al", "Al", "Al", "Al", "Al", "Al", "Al", "Al", "Al", "Al", "Al", "Al", "Al", "Sc", "Sc", "Sc", "Sc", "Sc"], "positions_angstrom": [[3.146, -8.196, 5.5], [-4.07, -8.196, 5.5], [-2.14, -3.283, 5.5], [1.216, -13.109, 5.5], [0.526, -7.703, 5.998], [2.456, -2.789, 5.998], [-4.76, -2.789, 5.998], [7.742, -7.703, 5.998], [-1.783, -5.879, 6.497], [0.148, -0.966, 6.497], [3.503, -10.792, 6.497], [5.434, -5.879, 6.497], [0.276, -5.761, 6.634], [-6.941, -5.761, 6.634], [5.561, -10.674, 6.634], [-1.655, -10.674, 6.634], [2.37, -5.699, 6.986], [-4.847, -5.699, 6.986], [7.656, -10.612, 6.986], [0.439, -10.612, 6.986], [3.866, -7.167, 7.172], [-3.35, -7.167, 7.172], [-1.419, -2.254, 7.172], [1.936, -12.08, 7.172], [-1.898, -8.73, 7.468], [0.033, -3.817, 7.468], [3.388, -13.643, 7.468], [5.318, -8.73, 7.468], [0.245, -8.614, 7.834], [2.176, -3.701, 7.834], [-5.041, -3.701, 7.834], [7.462, -8.614, 7.834], [2.393, -8.503, 8.128], [-4.824, -8.503, 8.128], [-2.893, -3.59, 8.128], [0.462, -13.416, 8.128], [0.053, -6.654, 8.697], [-7.164, -6.654, 8.697], [5.338, -11.567, 8.697], [-1.878, -11.567, 8.697], [4.318, -6.433, 9.16], [-2.898, -6.433, 9.16], [-0.967, -1.52, 9.16], [2.388, -11.346, 9.16], [0.046, -9.472, 9.782], [1.977, -4.559, 9.782], [-5.24, -4.559, 9.782], [7.263, -9.472, 9.782], [2.184, -9.366, 10.05], [4.115, -4.453, 10.05], [-3.102, -4.453, 10.05], [9.401, -9.366, 10.05], [-2.892, -9.262, 10.297], [-0.944, -4.349, 10.305], [2.396, -14.17, 10.313], [4.316, -9.256, 10.311], [0.525, -5.863, 10.632], [-6.707, -5.873, 10.612], [5.793, -10.795, 10.591], [-1.419, -10.784, 10.614], [1.981, -7.402, 10.944], [-5.239, -7.414, 10.942], [-3.299, -2.492, 10.925], [0.052, -12.311, 10.941], [4.099, -7.303, 11.181], [-3.1, -7.321, 11.14], [-1.158, -2.417, 11.141], [2.172, -12.222, 11.181], [-0.953, -7.163, 11.428], [0.982, -2.276, 11.471], [4.302, -12.09, 11.436], [6.231, -7.192, 11.413], [3.905, -5.335, 12.025], [-3.294, -5.351, 11.957], [9.238, -10.284, 11.946], [1.97, -10.246, 12.023], [0.987, -5.095, 12.611], [-6.256, -5.089, 12.55], [6.206, -10.02, 12.5], [-1.031, -9.99, 12.568], [3.868, -8.17, 13.2], [-3.252, -8.187, 13.129], [-1.354, -3.289, 13.122], [1.999, -13.122, 13.18], [-1.131, -8.044, 13.371], [0.794, -3.138, 13.478], [4.131, -12.978, 13.444], [6.035, -8.076, 13.368], [0.96, -7.965, 13.742], [2.97, -3.082, 13.736], [-4.299, -3.062, 13.593], [8.203, -8.064, 13.614], [2.421, -9.499, 14.026], [4.486, -4.569, 14.021], [-2.795, -4.607, 13.847], [9.684, -9.559, 13.846], [-1.327, -6.133, 14.228], [0.629, -1.153, 14.254], [3.946, -10.997, 14.204], [5.888, -6.1, 14.133], [0.779, -5.944, 14.568], [-6.366, -6.016, 14.413], [6.035, -10.921, 14.45], [-1.143, -11.039, 14.399], [2.928, -5.829, 14.836], [-4.24, -5.964, 14.577], [8.156, -10.855, 14.558], [0.911, -10.906, 14.583], [-0.494, -8.781, 16.49], [-6.372, -8.688, 16.709], [1.572, -13.822, 16.395], [-3.398, -13.925, 15.181], [-1.237, -18.543, 15.831], [-11.198, -11.226, 16.774], [2.881, -16.234, 16.883], [0.668, -11.418, 17.129], [-4.393, -11.777, 16.724], [-3.014, -16.407, 16.434], [-8.307, -11.499, 16.504], [-4.948, -6.373, 17.04], [-5.873, -16.504, 16.73], [-1.773, -11.039, 16.307], [0.225, -16.285, 16.836], [-3.665, -8.854, 16.383], [-8.82, -8.846, 15.548], [-1.216, -13.768, 16.935], [-6.519, -13.79, 16.289], [4.248, -13.989, 15.548], [-3.738, -10.485, 19.057], [-9.548, -10.52, 18.96], [-1.382, -15.464, 19.132], [2.078, -10.479, 19.116], [4.362, -15.388, 19.13], [-4.996, -8.103, 19.072], [-0.227, -17.975, 18.936], [-2.628, -12.96, 19.148], [-8.354, -12.998, 18.908], [3.143, -13.011, 18.983], [-2.088, -8.07, 18.984], [-7.931, -8.139, 19.002], [0.28, -13.016, 19.209], [-5.455, -13.017, 19.052], [-3.135, -17.947, 18.951], [-6.621, -10.581, 18.832], [-3.295, -5.629, 19.191], [-4.208, -15.435, 18.988], [-0.904, -10.531, 19.122], [1.458, -15.453, 19.196], [-3.48, -7.279, 21.452], [1.319, -17.105, 21.452], [-1.081, -12.192, 21.452], [-6.854, -12.192, 21.452], [-4.455, -17.105, 21.452], [-2.28, -9.736, 21.452], [-8.054, -9.736, 21.452], [0.119, -14.649, 21.452], [-5.654, -14.649, 21.452], [5.892, -14.649, 21.452], [-5.167, -9.736, 21.452], [-10.94, -9.736, 21.452], [-2.768, -14.649, 21.452], [0.606, -9.736, 21.452], [3.006, -14.649, 21.452], [-9.741, -12.192, 21.452], [-6.367, -7.279, 21.452], [1.806, -12.192, 21.452], [-3.967, -12.192, 21.452], [-1.568, -17.105, 21.452], [-0.756, -8.917, 23.808], [-6.529, -8.917, 23.808], [1.644, -13.83, 23.808], [-4.13, -13.83, 23.808], [-1.73, -18.743, 23.808], [-11.103, -11.373, 23.808], [2.843, -16.286, 23.808], [0.444, -11.373, 23.808], [-5.329, -11.373, 23.808], [-2.93, -16.286, 23.808], [-8.216, -11.373, 23.808], [-4.842, -6.46, 23.808], [-5.817, -16.286, 23.808], [-2.443, -11.373, 23.808], [-0.044, -16.286, 23.808], [-3.642, -8.917, 23.808], [-9.416, -8.917, 23.808], [-1.243, -13.83, 23.808], [-7.016, -13.83, 23.808], [4.53, -13.83, 23.808]]}, "notes_on_the_results": {"warnings": ["The first layer has been pulled out of shape. For 1 of its 15 Al and 1 of its 5 Sc, the nearest atom of the film's other layers is 3.74 to 4.16 Å away, against 2.84 Å as it was laid. Parting the film just behind that layer wasn't calculated.", "The ceramic's top, from which the height is taken, is at its highest Ta, and 0.29 Å above the bare face's. Of the atoms in its outer 1 Å, 9 of 12 Ta have risen by 0.11 to 0.43 Å and 4 of 8 N have sunk by 0.13 to 0.16 Å. The rest have kept their heights within 0.1 Å.", "In every placing that PET-MAD tried, some atom left its layer, so this interface is not abrupt.", "By PET-MAD's energies of known phases, these two would react, by 0.13 eV an atom. This is their contact before any new phase has grown."]}, "run_times": ["search of a film's placings with PET-MAD (188 atoms): 225 s on 16 vCPUs (AMD EPYC).", "r²SCAN+rVV10 relaxation of a slab, 6 runs (80 to 188 atoms): 87 to 686 s each on 16 vCPUs (AMD EPYC, Intel Xeon)."]}